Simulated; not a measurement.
{"formula": "CsAu2UI8", "space_group": "C2/m", "property": "Mössbauer parameters", "of": {"nucleus": "197Au"}, "method": {"name": "r²SCAN+rVV10", "program": "dft", "known_error": "Those of linear gold(I) were 11 to 38% too small, and those of square-planar gold(III) up to 1.9 mm/s off, most of all where the measured one is near zero. These runs use the DFT code's usual PAW data, as the ground state did."}, "notes": ["The hyperfine field rests on the calculated magnetic order, leaves out its orbital and dipolar parts, which can be as large, and isn't given as a value. It has hardly been tested at this nucleus, and may be several times off.", "Spin–orbit coupling is left out, which can move the gradients at and beside Au, U and I. In our tests it moved some heavy elements' by next to nothing, and Bi's in Bi₂Se₃ by over half.", "The gradients are those of the magnetic state, whose order, uneven filling of the orbitals or slight distortion can give a site a gradient or an asymmetry that the structure's symmetry forbids.", "The remaining notes are on the crystal's structure and ground state.", "A partly filled 5f shell has several states in r²SCAN, and a calculation can end in one that is up to 0.1 eV per atom above the lowest, with another gap and another ranking of the magnetic orders.", "The ground state's moments on uranium are the spins alone, without the orbital moments that spin–orbit coupling brings. The real moments on uranium, and their order, may be quite different, or they may vanish.", "r²SCAN puts the filled 5f levels of uranium too high and the empty ones too low, so the real gap may be much wider than r²SCAN's, as it was by 1.5 to 2 eV in our tests of three dioxides.", "r²SCAN+rVV10 can choose the wrong magnetic order, or give one to a crystal that really has none."], "caution": "The crystal's structure or ground state is in some doubt; see the notes after the results.", "structure": {"cell": {"a": 12.028, "b": 8.165, "c": 10.498, "beta": 100.03}, "sites": [["Cs", "2a", 0, 0, 0], ["Au", "4i", 0.2611, 0, 0.7211], ["U", "2c", 0, 0, 0.5], ["I", "4i", 0.2434, 0, 0.4713], ["I", "4i", 0.3212, 0, 0.9683], ["I", "8j", 0.0267, 0.2555, 0.698]], "relaxed_in": "r²SCAN+rVV10", "starting_structure": "a calculated one from the Alexandria database"}, "values": {"sites": {"Au": {"isomer_shift_mm_per_s": null, "quadrupole_splitting_mm_per_s": -3.62, "Vzz_1e21_V_per_m2": -34.0, "asymmetry": 0.13, "Vzz_axis": "towards a neighbouring I", "contact_hyperfine_field_T": null}}}, "ground_state": {"method": "r²SCAN+rVV10", "program": "dft", "energy_above_hull_meV_per_atom": 58, "magnetic_order": "antiferromagnetic"}, "notes_on_the_results": {"notes": ["The parameters are for atoms at rest. Velocities are for the γ ray of 77.3 keV. The splitting has the sign of eQVzz, for the ground level's tabulated quadrupole moment Q of +547 mb (Stone, IAEA, INDC(NDS)-0833, 2021).", "At Au the isomer shift comes out as +0.44 mm/s.", "At Au the calculation gives a contact hyperfine field of size 14.2 T.", "By Löwdin's projections in the DFT code, Au's d orbitals hold 9.76 electrons, and dxy + dx²−y² − (dxz + dyz)/2 − dz² is +0.16, with z along the axis of Vzz. These counts move charge from anions to cations, so they compare only between sites with like neighbours, and to about 0.03 electron. A positive imbalance makes Vzz more positive, but uneven p orbitals, which aren't counted, often outweigh it.", "The isomer shift is against a source in Pt, from the density at the nucleus by a straight line that is fitted to the measured shifts of 12 sites. It misses those by nearly a fifth of their range, so the shift isn't given as a value.", "The remaining notes are on the crystal's structure and ground state.", "The crystal's strongest bonds, judged by their lengths, formed chains before its relaxation, and now form a three-dimensional network.", "The ground state's band edges weren't searched for again with spin–orbit coupling, so its gap with that may be too wide."]}, "run_times": {"this_property": ["r²SCAN+rVV10 single point with electric field gradients (24 atoms, 64 k-points, spin-polarised): 3.9 min on 16 vCPUs (Intel Xeon).", "r²SCAN+rVV10 single point (24 atoms, 64 k-points, spin-polarised): 5.3 min on 16 vCPUs (Intel Xeon).", "Together these used 2.4 vCPU-hours."]}}